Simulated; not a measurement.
{"formula": "BiPO4", "space_group": "P2_1/m", "property": "point defect", "of": {"defect": "Cl on O's site", "site": ["O", "2e", 0.3675, 0.25, 0.605]}, "method": {"name": "r²SCAN supercell at one k-point, searched from several starting structures in PBEsol, corrected for its size, and set against HSE06's band edges", "program": "VASP 6.6.1, with our DFT code for the band edges and the permittivity, and pydefect 0.10.1 for the correction"}, "notes": ["The band edges are HSE06's, by our DFT code, 5.3 eV apart. Aligned by the mean electrostatic potential, HSE06's valence-band top lies 0.56 eV below r²SCAN's, and its conduction-band bottom 0.22 eV above r²SCAN's, whose gap is 4.51 eV with the supercell's settings. These values leave out spin–orbit coupling, which narrows the ground state's gap by 0.65 eV. Unless it is said below, a deep level stays put while those edges move, so its depth changes by that edge's shift.", "Only the nearest neighbours are listed, so longer bonds may be left out.", "The remaining notes are on the crystal's structure and ground state.", "With spin–orbit coupling a gap in r²SCAN is usually too narrow, so it needn't be nearer the real one than the gap without."], "caution": "Some of these results are doubtful; see the notes after them.", "structure": {"cell": {"a": 4.729, "b": 7.105, "c": 4.883, "beta": 96.7}, "sites": [["Bi", "2e", 0.1627, 0.25, 0.1398], ["P", "2e", 0.6933, 0.25, 0.6259], ["O", "2e", 0.3675, 0.25, 0.605], ["O", "2e", 0.7639, 0.25, 0.324], ["O", "4f", 0.1741, 0.5801, 0.2094]], "relaxed_in": "r²SCAN", "starting_structure": "a calculated one from the Materials Project"}, "values": {"stable_charges": null, "transition_levels": null, "formation_energy_with_fermi_level_at_valence_band_top_eV": null, "formation_energy_with_fermi_level_in_mid_gap_eV": null}, "ground_state": {"method": "r²SCAN", "program": "our DFT code", "energy_above_hull_meV_per_atom": 0, "magnetic_order": "none"}, "notes_on_the_results": {"notes": ["Charges from +1 to −3 were calculated, in a supercell of 48 atoms whose images lie 9.5 Å apart. There, at one mean-value k-point, away from Γ, VASP relaxed 20 defect structures with PBEsol, and then, with r²SCAN, the best at each charge that the defect held. A relaxation stops, often at its first step in the second functional, once it is predicted to gain under 4 meV more in the first or 8 meV in the second, and that gain is counted. One that runs out of steps may have up to 50 meV left. The size correction (after Kumagai and Oba) uses a static permittivity of 9 to 33 by axis. Of three sites it is on the one that is lowest at a charge of +1, by 0.15 and 0.49 eV in PBEsol. Its other charges were started only there, and on another site its levels may differ.", "The defect's levels aren't settled, since at a charge of −1, −2 and −3 the whole cell rearranged. Started from the same rearrangement, the perfect supercell gains nothing that matters in PBEsol, so the rearrangement is the defect's own, and reaches too far for this cell.", "The study goes on without counting those runs of the defect, so none of the numbers below is settled. That leaves no calculated state at a charge of −2 and −3, though one there may be stable. It may lie far lower, so any formation energy below may be far too high, and any charge beyond those that were calculated is a guess. As the Fermi level rises through the gap, the defect's charge goes from +1 to −1. (+1/−1) lies 3.97 eV above the valence-band top and 1.32 eV below the conduction-band bottom. It takes more than one electron at once (negative U), and there the charge 0 lies 0.24 eV higher with its electron self-trapped (and its self-interaction taken out). A missing state could only deepen the donor level.", "At a charge of +1, it has 1 P at 2.04 Å and 2 Bi at 2.82 to 2.88 Å, where O had 1 P at 1.53 Å and 2 Bi at 2.36 to 2.89 Å, and lies 0.5 Å off the site. At a charge of −1, it has 3 Bi at 2.65 to 3.00 Å, 7 O at 2.68 to 3.23 Å and 3 P at 2.85 to 3.12 Å, where O had 2 P at 1.53 to 3.20 Å, 2 Bi at 2.36 to 2.89 Å and 3 O at 2.55 to 3.06 Å, and lies 1.8 Å off the site, and one O atom has moved 0.9 Å away from the defect's site.", "Formation energy, not settled: 1.46 eV with the Fermi level in mid-gap (−1.19 eV at the valence-band top and 1.46 eV at the conduction-band bottom), under the conditions of growth that favour the defect most, with chemical potentials, counted from the elements at 0 K, of −1.53 eV for Cl and −3.09 eV for O, in equilibrium with elemental Bi, solid Bi₂P₄O₁₃ from the Materials Project and solid BiCl₃ from our own calculations. Where the energy is below zero, the defect would form until it had moved the Fermi level.", "At a charge of 0 the defect can capture a hole from the valence-band top, which frees 4.21 eV. Its luminescence isn't settled, since its levels aren't, so these numbers are only for information. The atoms then move, by 4.9 amu^½ Å in mass-weighted distance, and give 1.29 eV to phonons, so the emission peaks at 2.92 eV. Of that relaxation, 0.45 eV is the correction for the cell's size, mostly for the ions' polarisation beyond it. The motion and its forces are only those within the cell. By the forces that set off that motion, the phonons' mean energy is 51 meV, and so the Huang–Rhys factor is 25. That makes the band 0.60 eV wide at half its height in the cold, and 0.69 eV at 300 K. The two states' parabolas cross 1.7 eV up, which is the classical barrier to capture without light. Any error in HSE06's gap passes into these energies. This capture is at the level (+1/0), 4.21 eV above the valence-band top and 1.08 eV below the conduction-band bottom. That isn't among the levels above, since the state at a charge of 0 misses being stable by 0.24 eV where it comes nearest. In that state the electron traps itself. 67% of its orbital is on one Bi, with 8% on one O nearby. The Bi's 6 bonds to O, of 2.19 to 2.58 Å, lengthen by between 0.01 and 0.38 Å, and its bond to Cl, of 2.88 Å, lengthens by 0.13 Å.", "At a charge of −1, −2 and −3 at least one starting structure didn't settle, or rearranged the whole cell, and is left out.", "These further numbers aren't settled. States at a charge of −1, −2 and −3 aren't counted, since the whole cell rearranged. If they are counted, then by r²SCAN's own states, at +1, 0, −1, −2 and −3, without the trapped one, (+1/−1) lies 1.65 eV below the conduction-band bottom, (−1/−3) lies 0.63 eV below the conduction-band bottom and the uncounted state at a charge of −2 misses being stable by 0.69 eV.", "The remaining notes are on the crystal's structure and ground state.", "The crystal's relaxation moved far from the starting structure.", "Without spin–orbit coupling, a wide gap in r²SCAN of an oxide of Bi is typically within about 10% of the measured edge of absorption."], "on_the_method": {"known_error": "Twenty donors' levels were 0.15 eV from measured ones on average, but the seven deeper than 0.1 eV were 0.4 off and the worst 1.4; formation energies were 0.5 eV off for Schottky and Frenkel pairs, nearly all in halides, and a like calculation of neutral oxygen vacancies was 0.8 eV off."}}, "run_times": {"this_property": ["Our DFT code, r²SCAN single point (12 atoms, 60 k-points): 10 s on 4 vCPUs (Intel Xeon).", "Our DFT code, HSE06 single point with band energies (12 atoms, 45 k-points, bands at 8 k-points): 61 s on 16 vCPUs (AMD EPYC).", "Our DFT code, r²SCAN single point with band energies (12 atoms, 108 k-points, bands at 4 k-points): 9 s on 4 vCPUs (AMD EPYC).", "Our DFT code, r²SCAN DFPT Γ-point phonons, permittivity and Born charges with their ground state (12 atoms, 60 k-points, further k-points of its own for the field's response): 26 s on 16 vCPUs (AMD EPYC).", "pydefect, finite-size charge corrections, 29 runs: 2 to 3 s each on 4 vCPUs (AMD EPYC), summing to 65 s.", "Its runs, timed or not, include those on the perfect crystal, and any on an element, but not those behind its hull of competing phases."]}}